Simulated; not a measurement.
{"film": "amorphous In–Ga oxide (In:Ga = 1:5)", "defect": "one H in an oxygen vacancy", "method": "Plane-wave PAW DFT in VASP 6.6.1, with the potentials In_d, Ga_d_GW, Zn, O and H, at 450 eV, in a periodic amorphous cell of about 72 metal atoms, made self-consistent at the one k-point (¼, ¼, ¼). Each run begins with a rough one in PBEsol, which in a charged cell gives a BRMIX warning, as it starts from neutral atoms. Every run is a single point at a structure that r²SCAN relaxed in our DFT code, in a cell that a learned potential had quenched. A defect's structure is a minimum from a search about one site. It needn't be the lowest there, nor its charge the stable one. The cell has one defect for about 100 O, and a uniform background cancels any charge. Its O are matched to the perfect film's by the least movement, which also names any vacant site, and a distance from the defect is from the nearest of that site and its H. r²SCAN and LAK are meta-GGAs, and HSE06 is a screened hybrid. A hyperfine coupling, as ESR or ENDOR sees it, is between the cell's one unpaired electron and a nucleus, with the atoms at rest, scalar relativity and no spin–orbit coupling. It has an isotropic (Fermi contact) part and a dipolar one, and its principal values include both. The core's polarisation is included for O, and left out for the metals. The nuclear g-factors are 5.586 for ¹H, −0.758 for ¹⁷O, 1.231 for ¹¹⁵In, 1.344 for ⁶⁹Ga and 0.350 for ⁶⁷Zn, from PySCF's table. An atom's spin is that within its own sphere, so the atoms' spins add up to less than one, and H's small sphere holds only about 37% of a neutral H atom's. The spread is the share of the atoms over which the spin lies, by the participation ratio of their spins' sizes. The pattern's standard deviation is that in field of all the ESR lines together, resolved splittings included, from the couplings of all the cell's In, Ga and H, taken as those isotopes, over all directions, at a g of 2 and in a much greater field. It isn't one line's width, and where one nucleus gives most of it, ESR may see separate lines. In, Ga and Zn count as bonded to O within 2.65, 2.35 and 2.5 Å, and to H within 2.45, 2.2 and 2.25, and H to O within 1.3.", "film's_making": "The film is modelled by 8 cubic, periodic and stoichiometric cells of 180 atoms, with no surface and no hydrogen of their own. A learned potential cooled each from a melt, at 10 K/ps from 1,900 to 700 K, at no pressure. r²SCAN relaxed the cells to zero pressure, though a cube keeps a shear stress of about 1 GPa, and aged them: it put a vacancy (neutral, and +2) or a proton at each O, or a hydride beside each metal atom, relaxed, undid that and relaxed again, and kept any form that was over 0.04 eV lower with no O–O or metal–metal bond. A wider search can still find lower ones. A sputtered or ALD film isn't made so, and its structure may differ.", "known_errors": "Such a form is almost never the stable one, and many sites have none. Of about 2,100, 99% lay over the mean of the two neighbouring charges in HSE06, and a neutral H atom by 1.7 to 3.2 eV. In eight small radicals in r²SCAN, each element's largest principal values were on average within 3% of those of PySCF with all electrons. In another, whose spin lies in a p orbital of O, r²SCAN's isotropic part there was 50% too large, and HSE06's 4%. At a Zn with spin in its d shell, the core's term that is left out can exceed the isotropic coupling. In six defects' cells in r²SCAN, four k-points moved the largest isotropic coupling by at most 3%, though in three the gap closed, so a larger cell, which wasn't tried, might not hold the electron so. LAK's and HSE06's values are at r²SCAN's structure, and would differ at their own. No second code has repeated a film.", "lab_check": "Against the largest principal values at ten nuclei, of interstitial Zn in ZnSe, H in CaF₂, muonium in MgO and the radicals ZnH, GaO and InO, HSE06's median miss was 5%, with eight within 30%, which passes our bars of 15% and three quarters. r²SCAN's was 5%, and LAK's 6%. But the only Ga and In among them, in GaO and InO, were 46 and 68% too small in HSE06, 30 and 44% in r²SCAN, and 10 and 12% in LAK. We found no measured coupling of a vacancy, or in a film.", "series": "Hyperfine couplings: single H atoms in oxygen vacancies in amorphous In–Ga oxide (In:Ga = 1:5)", "cell": {"name": "cell 6, site 141", "atoms_with_no_defect": "In12 Ga60 O108", "side_Å": 13.13, "film's_density_g/cm³": 5.5}, "charge": "0", "hydrogen_is": "H on metal", "metals_about_the_vacant_site_in_the_perfect_film": "InGa2", "atoms_within_4_Å_of_the_defect_or_described_below,_by_their_numbers_in_this_cell,_xyz_in_Å": "the vacant site: -0.03 -0.34 0.18; H 179: 0.00 0.00 0.00; Ga 14: 1.39 0.72 0.14; In 2: -1.97 0.46 0.56; O 126: 2.08 -0.53 1.39; O 79: -1.26 1.74 -1.38; Ga 20: 1.57 -2.32 0.97; O 156: 1.30 -2.44 -0.85; O 132: -1.45 -0.03 2.55; O 102: -2.46 -0.70 -1.14; O 167: -1.19 2.25 1.39; O 152: 2.23 1.21 -1.49; O 96: 1.72 2.42 0.77; O 80: 0.23 -3.29 1.66; Ga 49: -2.21 0.59 -2.44; Ga 32: -0.71 1.59 3.10; O 118: -1.36 -3.53 -0.78; O 128: -2.64 -2.63 1.63; Ga 52: -2.70 -2.50 -1.56; Ga 19: 0.30 -3.81 -1.52; In 4: 3.08 -1.79 -1.77; Ga 12: -1.46 -3.92 1.05; Ga 62: -0.73 3.40 -1.96; Ga 50: 5.78 -0.56 -3.64; In 1: 3.46 -4.43 2.52; In 3: 2.56 3.30 -1.01; O 171: 5.07 -1.04 -2.03", "about_this_form": ["In r²SCAN this form's highest filled level lies over the conduction edge or within 0.3 eV of it, so in a larger cell the band may take its electrons."], "electrons": "one more than O²⁻, OH⁻, H⁻ and H₂ need", "spin's_spread": {"r²SCAN": 0.051, "LAK": 0.043, "HSE06": 0.031}, "atom_with_the_most_spin_in_its_sphere": {"r²SCAN": "In 4", "LAK": "In 4", "HSE06": "In 4"}, "nuclei,_which_are_any_H_and_the_atoms_with_the_most_spin_or_contact_density": [{"nucleus": "¹H of atom 179", "neighbours_(and_how_many_O_each_metal_has)": "Ga at 1.57 Å (3 O), In at 2.10 Å (5 O); nearest O at 2.56 and 2.56 Å", "spin_in_s,_p_and_d": {"r²SCAN": "0.004 0.000 0.000", "LAK": "0.003 0.000 0.000", "HSE06": "0.003 0.000 0.000"}, "isotropic_coupling_MHz": {"r²SCAN": 14.9, "LAK": 13.7, "HSE06": 11.7}, "principal_values_MHz": {"r²SCAN": [13.9, 14.2, 16.6], "LAK": [12.7, 12.9, 15.5], "HSE06": [10.5, 10.8, 13.8]}}, {"nucleus": "¹¹⁵In of atom 4", "neighbours": "O at 2.07, 2.10, 2.14 and 2.18 Å; nearest metal Ga at 2.90 Å", "from_the_defect_Å": 3.94, "in_the_perfect_film": "O at 2.07, 2.09, 2.10, 2.18 and 2.29 Å; nearest metal Ga at 3.24 Å", "moved_from_there_Å": 1.37, "spin_in_s,_p_and_d": {"r²SCAN": "0.150 0.050 0.003", "LAK": "0.166 0.058 0.000", "HSE06": "0.195 0.055 0.006"}, "isotropic_coupling_MHz": {"r²SCAN": 4897, "LAK": 5183, "HSE06": 5728}, "principal_values_MHz": {"r²SCAN": [4847, 4853, 4991], "LAK": [5121, 5133, 5294], "HSE06": [5668, 5676, 5839]}}, {"nucleus": "¹⁷O of atom 156", "neighbours_(and_how_many_O_each_metal_has)": "Ga at 1.82 Å (4 O), Ga at 1.85 Å (4 O), In at 2.10 Å (4 O)", "from_the_defect_Å": 2.69, "in_the_perfect_film": "Ga at 1.82 Å (4 O), Ga at 1.89 Å (4 O), In at 2.09 Å (5 O)", "moved_from_there_Å": 0.38, "spin_in_s,_p_and_d": {"r²SCAN": "0.012 0.041 0.000", "LAK": "0.012 0.045 0.000", "HSE06": "0.015 0.045 0.000"}, "isotropic_coupling_MHz": {"r²SCAN": -117, "LAK": -121, "HSE06": -140}, "principal_values_MHz": {"r²SCAN": [-108, -109, -133], "LAK": [-112, -112, -137], "HSE06": [-130, -130, -159]}}, {"nucleus": "¹⁷O of atom 171", "neighbours_(and_how_many_O_each_metal_has)": "Ga at 1.82 Å (4 O), Ga at 1.83 Å (4 O), In at 2.14 Å (4 O)", "from_the_defect_Å": 5.56, "in_the_perfect_film": "Ga at 1.83 Å (4 O), Ga at 1.86 Å (4 O), In at 2.18 Å (5 O)", "moved_from_there_Å": 0.3, "spin_in_s,_p_and_d": {"r²SCAN": "0.017 0.026 0.000", "LAK": "0.017 0.032 0.000", "HSE06": "0.020 0.029 0.000"}, "isotropic_coupling_MHz": {"r²SCAN": -160, "LAK": -164, "HSE06": -187}, "principal_values_MHz": {"r²SCAN": [-155, -155, -170], "LAK": [-158, -159, -175], "HSE06": [-181, -181, -200]}}, {"nucleus": "⁶⁹Ga of atom 50", "neighbours": "O at 1.83, 1.84, 1.85 and 1.86 Å; nearest metal Ga at 3.01 Å", "from_the_defect_Å": 6.86, "in_the_perfect_film": "O at 1.84, 1.85, 1.86 and 1.88 Å; nearest metal Ga at 3.05 Å", "moved_from_there_Å": 0.26, "spin_in_s,_p_and_d": {"r²SCAN": "0.013 0.005 0.000", "LAK": "0.012 0.005 0.001", "HSE06": "0.013 0.006 0.001"}, "isotropic_coupling_MHz": {"r²SCAN": 260, "LAK": 248, "HSE06": 249}, "principal_values_MHz": {"r²SCAN": [256, 257, 267], "LAK": [243, 244, 256], "HSE06": [244, 245, 257]}}, {"nucleus": "¹¹⁵In of atom 1", "neighbours": "O at 2.08, 2.08, 2.09, 2.17 and 2.19 Å; nearest metal Ga at 3.23 Å", "from_the_defect_Å": 5.86, "in_the_perfect_film": "O at 2.08, 2.08, 2.12, 2.20 and 2.27 Å; nearest metal Ga at 3.20 Å", "moved_from_there_Å": 0.2, "spin_in_s,_p_and_d": {"r²SCAN": "0.007 0.001 0.000", "LAK": "0.006 0.001 0.000", "HSE06": "0.006 0.001 0.000"}, "isotropic_coupling_MHz": {"r²SCAN": 207, "LAK": 169, "HSE06": 173}, "principal_values_MHz": {"r²SCAN": [206, 206, 209], "LAK": [168, 168, 172], "HSE06": [171, 171, 176]}}, {"nucleus": "¹¹⁵In of atom 3", "neighbours": "O at 2.06, 2.12, 2.16, 2.17, 2.27 and 2.36 Å; nearest metal Ga at 3.06 Å", "from_the_defect_Å": 4.3, "in_the_perfect_film": "O at 2.08, 2.09, 2.09, 2.10 and 2.16 Å; nearest metal Ga at 3.05 Å", "moved_from_there_Å": 0.3, "spin_in_s,_p_and_d": {"r²SCAN": "0.005 0.001 0.000", "LAK": "0.005 0.001 0.000", "HSE06": "0.005 0.001 0.000"}, "isotropic_coupling_MHz": {"r²SCAN": 174, "LAK": 139, "HSE06": 146}, "principal_values_MHz": {"r²SCAN": [173, 173, 176], "LAK": [138, 138, 142], "HSE06": [145, 145, 149]}}], "ESR_pattern's_standard_deviation_mT": {"whole": {"r²SCAN": 504.2, "LAK": 532.9, "HSE06": 588.6}, "without_the_nucleus_that_adds_most": {"r²SCAN": 41.3, "LAK": 32.9, "HSE06": 31.7}}, "run_times": ["r²SCAN single point with spin, and hyperfine couplings, in VASP (180 atoms): 2,422 s on 16 vCPUs (AMD EPYC).", "LAK single point with spin, and hyperfine couplings, in VASP (180 atoms): 2,740 s on 16 vCPUs (AMD EPYC).", "HSE06 single point with spin, and hyperfine couplings, in VASP (180 atoms): 4,176 s on 32 vCPUs (AMD EPYC)."]}